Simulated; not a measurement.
{"formula": "Rb2PO3F", "space_group": "Pnma", "property": "large polarons", "method": {"name": "r²SCAN, by Fröhlich's model and Feynman's solution of it, from the band masses, the Born charges and the vibrations at Γ", "program": "dft", "known_error": "In our tests on six simple semiconductors and halides, the electrons' coupling lay within 20% of the value that follows from measurements in five (listed by Devreese, arXiv:cond-mat/0004497) and was half of it in CuCl (whose measured phonon we took from memory), and holes, edges of d or f bands and compounds of Pb, Bi or Po weren't tested."}, "notes": ["Masses are in electron masses, at the polar phonons' energy from each band edge, and α is the Fröhlich coupling. The model leaves out short-range forces, which can trap a carrier whatever its α.", "The remaining notes are on the crystal's structure and ground state.", "The gap in r²SCAN is typically 20 to 30% too narrow, by our tests."], "caution": "Some of these results are doubtful; see the notes after them.", "values": {"electron_frohlich_coupling": 4.33, "electron_polaron_binding_meV": 145, "electron_polaron_mass_m_e": 1.4, "hole_frohlich_coupling": 14.0, "hole_polaron_binding_meV": null, "hole_polaron_mass_m_e": null, "mean_longitudinal_polar_phonon_meV": 32}, "structure": {"cell": {"a": 7.898, "b": 6.116, "c": 10.511}, "sites": [["Rb", "4c", 0.0037, 0.25, 0.2158], ["Rb", "4c", 0.1713, 0.25, 0.5796], ["P", "4c", 0.2421, 0.25, 0.9158], ["O", "4c", 0.3068, 0.25, 0.0511], ["O", "8d", 0.2251, 0.5417, 0.343], ["F", "4c", 0.0346, 0.25, 0.933]], "relaxed_in": "r²SCAN", "starting_structure": "a measured one from the Crystallography Open Database"}, "ground_state": {"method": "r²SCAN", "program": "dft", "energy_above_hull_meV_per_atom": 0, "magnetic_order": "none"}, "notes_on_the_results": {"notes": ["ε∞ is 2.23 and ε₀ is 5.97, and 1/ε∞ − 1/ε₀, as a mean over directions, is 0.281. The longitudinal polar modes that screen most lie between 22 and 143 meV. One mean stands for them only roughly.", "Electrons, at Γ: the conductivity mass is 0.48, and α uses ⟨√m⟩² = 0.48. Summed over the polar modes, α is 4.33, and with a mean phonon of 31 meV the length √(ħ/2mω) is 15.8 Å. The polaron is bound by 145 meV, and its mass is 1.4.", "Holes, at Γ: the conductivity mass is 4.5, and α uses ⟨√m⟩² = 5.2. Summed over the polar modes, α is 14.02, and with a mean phonon of 32 meV the length √(ħ/2mω) is 4.8 Å. The polaron is bound by 755 meV, and its mass is 5800. With the band's anisotropy, the coupling is taken to add to the polaron's mass as α = 16.66 would in a round band. By direction and band, the masses run from about 3.0 to 17 or more, so one mass stands for them only roughly. The polaron's binding and mass count as no value, since so strongly coupled a carrier may well trap itself and hop, which a large polaron's model doesn't describe.", "The lowest vibration at Γ, at 24 cm⁻¹, is too near zero to tell whether the crystal would distort."]}, "run_times": {"this_property": ["r²SCAN DFPT Γ-point phonons, permittivity and Born charges with their ground state (28 atoms, 24 k-points, further k-points of its own for the field's response): 79 s on 16 vCPUs (AMD EPYC).", "r²SCAN single point with band energies (28 atoms, 24 k-points, bands at 56 k-points): 24 s on 16 vCPUs (AMD EPYC).", "Together these used 27 vCPU-minutes."]}}